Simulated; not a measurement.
{"formula": "Sr2MnO4", "space_group": "I4/mmm", "property": "band gap", "method": {"name": "HSE06, without phonons or spin–orbit coupling", "program": "dft", "known_error": "In our tests on 44 magnetic insulators of 3d metals, HSE06 missed the measured gap, mostly an edge of absorption, by 0.7 eV on average, and was usually too wide."}, "notes": ["Whether the gap is direct is judged in the zone of the magnetic cell, which is twice as large as the crystal's primitive cell and folds its bands.", "The remaining notes are on the crystal's structure and ground state.", "r²SCAN+U can choose the wrong magnetic order, or give one to a crystal that really has none."], "structure": {"cell": {"a": 3.789, "c": 12.494}, "sites": [["Sr", "4e", 0, 0, 0.3557], ["Mn", "2a", 0, 0, 0], ["O", "4c", 0, 0.5, 0], ["O", "4e", 0, 0, 0.1554]], "relaxed_in": "r²SCAN+U (U = 1.7 eV on Mn)", "starting_structure": "a measured one from the Crystallography Open Database"}, "values": {"band_gap_eV": 2.36, "gap_type": "direct", "least_direct_gap_eV": 2.36, "sizes_of_the_largest_moments_within_atomic_spheres_μB": {"Mn": 2.58}}, "measured": ["Measured: ordered moment 2.42 μB (K2NiF4 type, for Mn, along c, neutron diffraction)."], "ground_state": {"method": "r²SCAN+U", "program": "dft", "energy_above_hull_meV_per_atom": 0, "band_gap_eV": 1.22, "magnetic_order": "antiferromagnetic"}, "run_times": {"this_property": ["HSE06 single point with band energies (14 atoms, 36 k-points, bands at 1 k-point, spin-polarised): 38 s on 16 vCPUs (AMD EPYC)."]}}